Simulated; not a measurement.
{"property": "capture of carriers at a defect's level", "host": "wurtzite GaN", "formula": "GaN", "space_group": "P6_3mc", "defect": "As on a site of N next to a vacancy of N", "symbol": "As_N–v_N", "level": "(+3/+2)", "series": ["Capture at the levels of As_N–v_N in wurtzite GaN", "Capture at the (+3/+2) level of As_N in wurtzite GaN, alone and with a neighbouring defect", "Capture at the (+3/+2) level of v_N in wurtzite GaN, alone and with a neighbouring defect"], "method": "Every value is calculated by DFT, and not measured, in our plane-wave PAW DFT code. Each is under its method's name: the screened hybrid HSE06; DD-r²SCAN, which is r²SCAN with a share of 1/ε∞ = 0.184 of unscreened exact exchange; the middle-range hybrid HISS; or plain r²SCAN, whose gap is too narrow. The cell has 156 sites, on r²SCAN's lattice, with one mean-value k-point and smooth cutoffs centred on 480 eV (HSE06 and HISS) and 510 eV (DD-r²SCAN and r²SCAN). Each charge's start came from a search of many sites, shapes and spins in r²SCAN and HSE06, on an earlier build. HSE06 relaxed those starts. To find two states that a downhill path joins, one charge's structure is then given the other charge and relaxed. Each method relaxed both states at those spins, and followed each along the line through the minima, with closed shells kept unpolarised. Lower electronic states were searched for at both minima's structures, and not at the other points. The points take a looser SCF tolerance than the default, which moved a test's energy by under 0.2 meV. Where the carrier leaves its orbital on the defect, the difference of the two curves is extended as a straight line. Levels have Kumagai and Oba's correction (Phys. Rev. B 89, 195205), and count from that method's own band edges. The ions beyond the cell are added, as a second vibration that a point charge displaces, to the relaxation energies, Huang–Rhys factors, light, barriers and cross-sections. Cross-sections follow Alkauskas, Yan and Van de Walle (Phys. Rev. B 90, 075202), on each method's anharmonic curves. All take HSE06's electron–phonon coupling with the bands within 26 meV of the edge, uncorrected for the cell's charge, and a point charge's Sommerfeld factor at HSE06's harmonic mean mass. That analysis is by our own code. There is no spin–orbit coupling, dispersion term, vibrational entropy or narrowing of the gap by vibrations.", "lab_check": {"result": "This kind missed most of the marks that were set before it was compared with measurements. Only its levels passed. The figures are HSE06's, mostly for Si, Ge and GaN, and no gate oxide or silicon nitride was checked.", "levels": "Passed in HSE06 and DD-r²SCAN, and missed in the other two. 55 of 57 were found, and missed by 0.13 eV on average (10% of the gap), and by up to 0.67. DD-r²SCAN's missed by 0.13, HISS's by 0.18 and r²SCAN's by 0.28. Differences within a host missed by 0.14 eV, which is 90% of their mean size, though those over 0.2 eV had the right sign in 93% of pairs. The only three in oxides (Ga₂O₃ and ZnO) were all about 0.4 eV too shallow (34 to 71% of their depth). HSE06's gaps of GaN and AlN are 8% too narrow, and the other hybrids' 5 to 16% too wide. Oxides' gaps may be further off.", "relaxation_energies": "Missed. 20 were too large by 0.17 eV on average (53% of the measured mean), as an offset and not a factor, and the other hybrids' were larger still. In GaN about 0.07 eV of that comes from how the measured ones are defined. Changes within a host were good to 28%, and those over 0.1 eV had the right sign in 96% of pairs. Ten phonon energies were 37% too low, largely as they leave out the ions beyond the cell.", "light": "Missed. All 16 energies were too low, by 0.45 eV on average (17%; DD-r²SCAN's missed by 12% and HISS's by 11%) and by up to 1.3 in ZnO, though changes over 0.2 eV within a host all had the right sign. Ten widths in GaN were within 11% on average, but their order was unreliable.", "cross_sections": "Missed badly. 30 of 44 got a value. The 16 that release under three times their relaxation energy were off by a median factor of 10, and by up to 10⁵. The other 14 were off by a median factor of about 6,000, and by up to 10¹⁰ or more, nearly all too low, as were all 7 at attractive centres.", "barriers": "Missed. The cross-sections' own had a value for only 11, which missed by 0.02 eV on average, or as much as their size. Of the 16 classical barriers on the curves, 8 were under 0.1 eV, and the rest were 0.12 to 2.3 eV. So a high barrier or a small cross-section here doesn't show that the real capture is slow."}, "known_error": "A random sample, of 69 levels of 25 defects, was repeated in HSE06 in a cell about twice as large, at one k-point. In gaps over 2 eV the levels moved by 0.3% of the gap on average, the relaxation energies by 1.5% of their mean and the barriers by 5% of theirs. In narrower gaps those were 1.3%, 7% and 27%, the last mostly in a few cases. Cross-sections typically moved under twofold, but at worst by over 10⁵ (in Ge). By the later, fuller set of those repeats, about one in nine distances between the minima, and one in seven Huang–Rhys factors, moved by 10% or more. Searching 26 crossings in all coordinates changed their barriers by about 20% of their mean, and lowered 5 by over 0.1 eV. In a small cell, VASP's HSE06 repeated 172 sums of the two relaxation energies to 0.3% of their mean in the wider gaps, and to 0.5% in the narrower. In one more it ended in another electronic state, and was 55% higher. A barrier that rests on an extended curve is rough. Searching 61 defects again, with three times the random moves, found a lower state at 7 of their 183 stable charges (4%).", "definitions": "Q is the mass-weighted distance along the straight line from the higher charge's minimum (x = 0) to the lower's (x = 1). A charge's relaxation energy is its energy at the other's structure above its own minimum. Its phonon energy is from the cell's curvature along Q about that minimum, and its Huang–Rhys factor counts the phonons in its relaxation. A barrier on the curves is the least classical energy at which the two states meet, with the carrier at its band's edge. Tunnelling or a crossing off the line can make a real activation energy far lower, and a repulsive centre's field adds to it. Marcus's is (released − λ)²/4λ, for the mean relaxation energy λ, where the two are within twofold. A capture is inverted if it releases more than the final charge's relaxation energy. Light's energies are vertical ones, between the level and that band's edge. They're given where they lie in the gap and both charges keep the carrier on the defect, and don't show that it glows. A width is at half height, for a Gaussian. It takes one vibration along the line for all those in the cell, and so is narrower than they would give wherever soft and stiff ones both take part. A cross-section is for direct capture by many phonons alone, into one final structure, and is the coefficient over √(3kT/m), with the density-of-states mass. It leaves out capture through excited or hydrogen-like states, other vibrations, Auger capture and light, so a real one can be far larger. The carrier is taken to be in its band, though many oxides trap holes by themselves. A host's atom between the sites, with an empty site beside it, has sometimes just swung aside by about 1 Å, with its bonds whole. A small v is a vacancy.", "notes_with_values_in_HSE06_unless_they_name_another_method": ["Some of these results are doubtful; see the notes after them."], "band_gap_eV": {"HSE06": 3.21, "DD-r²SCAN": 3.69, "HISS": 4.06, "r²SCAN": 2.36}, "level_above_valence_band_eV": {"HSE06": 0.55, "DD-r²SCAN": 0.76, "HISS": 1.0, "r²SCAN": -0.05}, "distance_between_the_minima_u½Å": {"HSE06": 4.2, "DD-r²SCAN": 4.18, "HISS": 4.09, "r²SCAN": 4.21}, "longest_move_of_an_atom_Å": {"HSE06": 0.29, "DD-r²SCAN": 0.29, "HISS": 0.29, "r²SCAN": 0.29}, "part_of_each_relaxation_energy_from_ions_beyond_the_cell_eV": 0.14, "states": [{"charge": 3, "net_spin_μB": 0, "structure_in_HSE06": "One As lies on a 4-fold site of N, with 4 Ga at 2.24 to 2.33 Å. A 4-fold site of N is empty, 2.95 Å from the As.", "relaxation_energy_eV": {"HSE06": 0.81, "DD-r²SCAN": 0.84, "HISS": 0.9, "r²SCAN": 0.69}, "phonon_energy_meV": {"HSE06": 18, "DD-r²SCAN": 18, "HISS": 19, "r²SCAN": 17}, "Huang_Rhys_factor": {"HSE06": 38.0, "DD-r²SCAN": 39.0, "HISS": 41.0, "r²SCAN": 34.0}}, {"charge": 2, "net_spin_μB": 1, "structure_in_HSE06": "One As lies on a 4-fold site of N, with 4 Ga at 2.26 to 2.30 Å. A 4-fold site of N is empty, 3.01 Å from the As.", "relaxation_energy_eV": {"HSE06": 0.92, "DD-r²SCAN": 0.94, "HISS": 0.97, "r²SCAN": 0.86}, "phonon_energy_meV": {"HSE06": 20, "DD-r²SCAN": 20, "HISS": 21, "r²SCAN": 19}, "Huang_Rhys_factor": {"HSE06": 41.0, "DD-r²SCAN": 41.0, "HISS": 40.0, "r²SCAN": 40.0}}], "electron_capture": {"reaction": "As_N–v_N(+3) + e⁻ → As_N–v_N(+2)", "centre": "attractive", "energy_released_eV": {"HSE06": 2.67, "DD-r²SCAN": 2.93, "HISS": 3.06, "r²SCAN": 2.42}, "barrier_rests_on_an_extended_curve_in": "HSE06 and DD-r²SCAN", "Marcus's_barrier_eV": {"HSE06": 0.95, "DD-r²SCAN": 1.17, "HISS": 1.21, "r²SCAN": 0.87}, "emitted_light_eV": {"HSE06": 1.75, "DD-r²SCAN": 1.99, "HISS": 2.09, "r²SCAN": 1.56}, "its_width_at_0_K_eV": {"HSE06": 0.39, "DD-r²SCAN": 0.39, "HISS": 0.4, "r²SCAN": 0.38}, "absorbed_light_that_frees_the_carrier_eV": {"HISS": 3.96}, "doubts_on_the_cross_section": "An attractive centre often captures much faster through its hydrogen-like states.", "direct_multiphonon_cross_section_at_300_K_cm²": {"HSE06": 1.1e-21, "DD-r²SCAN": 4.8e-24, "HISS": "under 1e-24", "r²SCAN": 4.5e-20}, "in_HSE06": {"coupling_eV_per_u½Å": 0.058, "coupling_taken_at": "As_N–v_N(+2)", "Sommerfeld_factor_at_300_K": 22.0, "coefficient_at_300_K_cm³_per_s": 2.9e-14, "cross_section_cm²": {"150 K": 2.1e-23, "450 K": 3.2e-20}, "its_activation_energy_near_300_K_eV": 0.19}}, "hole_capture": {"reaction": "As_N–v_N(+2) + h⁺ → As_N–v_N(+3)", "centre": "repulsive", "energy_released_eV": {"HSE06": 0.55, "DD-r²SCAN": 0.76, "HISS": 1.0, "r²SCAN": -0.05}, "barrier_on_the_curves_eV": {"HSE06": 0.02, "DD-r²SCAN": 0.0, "HISS": 0.0}, "Marcus's_barrier_eV": {"HSE06": 0.03, "DD-r²SCAN": 0.0, "HISS": 0.0, "r²SCAN": 0.22}, "emitted_light_eV": {"HISS": 0.09}, "absorbed_light_that_frees_the_carrier_eV": {"HSE06": 1.46, "DD-r²SCAN": 1.7, "HISS": 1.97, "r²SCAN": 0.81}, "doubts_on_the_cross_section": "A point charge overstates the repulsion of so heavy or weakly screened a carrier.", "direct_multiphonon_cross_section_at_300_K_cm²": {"HSE06": 1.1e-19, "DD-r²SCAN": 2.7e-19, "HISS": 2.7e-19, "r²SCAN": 1.6e-23}, "its_range_among_the_hybrids_in_decades": 0.4, "in_HSE06": {"coupling_eV_per_u½Å": 0.0086, "coupling_taken_at": "As_N–v_N(+3)", "Sommerfeld_factor_at_300_K": 7.2e-05, "coefficient_at_300_K_cm³_per_s": 1.1e-12, "cross_section_cm²": {"150 K": 5.1e-21, "450 K": 4.1e-19}, "its_activation_energy_near_300_K_eV": 0.1}}, "agreement_between_methods": {"the_level_lies": {"in the gap's lower half": "HSE06, DD-r²SCAN and HISS", "outside the gap": "r²SCAN"}, "the_lower_barrier_on_the_curves_is": {"the hole's": "HSE06, DD-r²SCAN, HISS and r²SCAN"}, "the_electron's_capture_is": {"inverted": "HSE06, DD-r²SCAN, HISS and r²SCAN"}, "the_hole's_capture_is": {"not inverted": "HSE06, DD-r²SCAN and r²SCAN", "inverted": "HISS"}, "range_of_λ_among_the_hybrids_as_percent_of_its_mean": 8}, "atoms_in_HSE06": {"orbital_that_takes_the_carrier": "By Löwdin's projections at x = 0.5 and one k-point, which can make like atoms differ, it has 16% on Ga1 (mostly p), 13% on Ga7 (mostly p), 11% on Ga5 (mostly p), 11% on Ga6 (mostly p) and 8% on As1 (mostly p), and 6% on the half of the atoms that is furthest from the defect.", "bonds_and_near_distances_that_change_most_Å_from_+3_to_+2": ["Ga1–Ga7 3.507 → 3.066", "Ga1–Ga6 3.907 → 3.530", "Ga1–Ga5 3.898 → 3.522", "Ga1–N4 1.849 → 1.896", "Ga1–N3 1.849 → 1.895", "N1–Ga8 2.050 → 2.005", "Ga9–N5 2.007 → 1.973", "N1–Ga7 1.875 → 1.905", "Ga7–N2 1.865 → 1.892"], "shortest_distances_between_a_vacancy's_neighbours_Å": ["Ga–Ga 3.51 → 3.07 (3.18 in the perfect crystal)", "Ga–Ga 3.84 → 3.58 (3.18 in the perfect crystal)", "Ga–Ga 3.90 → 3.52 (3.18 in the perfect crystal)", "Ga–Ga 3.91 → 3.53 (3.18 in the perfect crystal)", "Ga–Ga 3.94 → 3.57 (3.18 in the perfect crystal)", "Ga–Ga 3.95 → 3.58 (3.18 in the perfect crystal)"], "columns": "atom | place at x = 0, in Å from the defect's middle | move to x = 1, in Å | moments at x = 0 and 1, in μB | Bader charges likewise", "nearest_atoms": ["As1 | -0.73 -0.42 1.21 | -0.05 -0.03 0.04 | 0.00 0.09 | -0.99 -0.97", "Ga1 | -1.21 -0.69 -0.96 | 0.25 0.14 -0.05 | 0.00 0.15 | 1.33 1.13", "Ga2 | 1.05 0.60 2.15 | -0.04 -0.02 0.00 | 0.00 0.01 | 1.55 1.52", "Ga3 | -0.85 -2.58 2.08 | 0.00 -0.01 0.01 | 0.00 0.01 | 1.52 1.51", "Ga4 | -2.66 0.55 2.08 | -0.01 0.01 0.01 | 0.00 0.01 | 1.52 1.51", "Ga5 | 0.74 2.64 -0.41 | 0.00 -0.15 -0.07 | 0.00 0.09 | 1.59 1.51", "Ga6 | 2.66 -0.68 -0.41 | -0.13 0.07 -0.06 | 0.00 0.09 | 1.59 1.51", "Ga7 | 0.72 0.42 -3.67 | -0.01 0.00 0.28 | 0.00 0.15 | 1.60 1.42", "N1 | -0.90 -0.51 -3.77 | 0.01 0.00 -0.03 | 0.00 0.05 | -1.68 -1.67", "N2 | 0.73 2.28 -3.81 | 0.00 -0.02 0.01 | 0.00 0.03 | -1.67 -1.67", "N3 | -0.89 -2.47 -1.35 | 0.02 0.06 0.01 | 0.00 0.01 | -1.66 -1.66", "N4 | -2.59 0.47 -1.35 | 0.06 -0.01 0.01 | 0.00 0.01 | -1.66 -1.66", "Ga8 | -0.91 -0.52 -5.82 | 0.03 0.01 0.02 | 0.00 0.01 | 1.68 1.69", "N5 | 0.72 0.42 -6.33 | 0.00 0.00 -0.05 | 0.00 0.00 | -1.70 -1.69", "Ga9 | 0.72 0.43 -8.33 | 0.00 0.00 -0.01 | 0.00 0.00 | 1.69 1.69"]}, "curves_in_HSE06": {"columns": "x | Q in u½Å | the cell's energy in eV above its own minimum, of As_N–v_N(+3) | of As_N–v_N(+2). Brackets mark a point that the curve leaves out, as one charge's electrons are changing their state there or before it, and a dash one that wasn't obtained.", "points": ["-1.91 | -8.00 | 2.634 | –", "-1.42 | -5.96 | 1.414 | (3.816)", "-0.94 | -3.93 | 0.603 | 2.625", "-0.45 | -1.91 | 0.141 | 1.560", "0.00 | 0.00 | 0.000 | 0.773", "0.25 | 1.05 | 0.042 | 0.445", "0.50 | 2.10 | 0.169 | 0.202", "0.75 | 3.15 | 0.377 | 0.051", "1.00 | 4.20 | 0.662 | 0.000", "1.41 | 5.94 | 1.264 | 0.142", "1.85 | 7.78 | (1.940) | 0.579", "2.37 | 9.94 | – | (1.215)", "2.95 | 12.39 | – | (3.078)"]}, "host_crystal": {"primitive_cell_Å": ["3.1839 0.0000 0.0000", "-1.5920 2.7574 0.0000", "0.0000 0.0000 5.1846"], "supercell_matrix": [[3, -1, 1], [-2, -3, 2], [1, -2, -2]], "nearest_image_Å": 12.6, "means_over_directions_in_r²SCAN": {"optical_permittivity": 5.43, "static_permittivity": 9.95, "mean_longitudinal_optical_phonon_meV": 91}, "masses_of_one_band_and_valley_in_HSE06": {"electron": {"density_of_states": 0.2, "harmonic_mean": 0.2}, "hole": {"density_of_states": 1.4, "harmonic_mean": 0.51}}}, "notes_on_the_results": {"notes_with_values_in_HSE06_unless_they_name_another_method": ["This As_N–v_N(+2) lies 0.03 eV above the lowest that was found at that charge. The level between the two charges' lowest states is at 0.52 eV from the valence band's edge.", "As_N–v_N(+2) is never the lowest charge (a negative U), by at least 0.04 eV: +3 and +1 are equal at 0.48 eV from the valence band's edge.", "In r²SCAN the level lies outside the gap, so one of the two charges would give up its carrier to a band."]}, "run_times": ["HSE06 relaxation and search for lower electronic states in our DFT code, 3 runs (155 atoms): 24 to 33 s each on one H100.", "HSE06 in our DFT code: both charges' relaxations, the points of both curves, and the searches for lower electronic states (155 atoms): 212 s on one H100.", "HSE06 relaxation of the perfect supercell, and band edges in the primitive cell, in our DFT code (156 atoms): 19 s on one H200.", "HSE06 electron–phonon couplings with the band edges in our DFT code (155 atoms): 117 s on one H100.", "DD-r²SCAN in our DFT code: both charges' relaxations, the points of both curves, and the searches for lower electronic states (155 atoms): 225 s on one H100.", "DD-r²SCAN relaxation of the perfect supercell, and band edges in the primitive cell, in our DFT code (156 atoms): 17 s on one H200.", "HISS in our DFT code: both charges' relaxations, the points of both curves, and the searches for lower electronic states (155 atoms): 227 s on one H100.", "HISS relaxation of the perfect supercell, and band edges in the primitive cell, in our DFT code (156 atoms): 28 s on one H200.", "r²SCAN in our DFT code: both charges' relaxations, the points of both curves, and the searches for lower electronic states (155 atoms): 820 s on 32 vCPUs (AMD EPYC 9755).", "r²SCAN relaxation of the perfect supercell, and band edges in the primitive cell, in our DFT code (156 atoms): 12 s on one H200."]}